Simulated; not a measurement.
{"formula": "La2Rh4PdGe3", "space_group": "P-4m2", "property": "orbital make-up of the electronic states", "method": {"name": "r²SCAN, with Löwdin's projections of the states", "program": "our DFT code", "known_error": "In our tests on 61 crystals, our DFT code and VASP agreed within 0.05 eV on a centre and 1 point on a share nine times in ten, but another choice of orbitals often changes a share by 10 to 60% of itself, and typically moves a centre by 0.1 eV, or by 0.3 for an early metal's d and 0.7 for a metal's p."}, "notes": ["Our DFT code projects the states on free atoms' orbitals, made orthogonal by Löwdin's method, and our own script averages over energy, so counts and shares are approximate.", "A shell's centre is the mean energy of the middle 80% of its filled states, over all its element's atoms, and its marks are the means around their 10% and 90% points. Its count includes its share of the bonds, so a formally empty shell has one too.", "Energies are from the Fermi level, and states are counted down to −12 eV, or −17 for La 5d, Ge 4s and Ge 4p. A shell may have gaps between its marks, so its centre is a mean and needn't be a level. Weight in a distant band can pull a mark far out, and the centre too.", "Densities of states are of both spins, and are converged to about 5%, except beside narrow peaks and in dips. Those at the Fermi level are averaged over about 0.1 eV, so beside a steep edge they take in its tail.", "The rest of the states lies in shells that aren't named, such as most elements' outer s, or in no orbital, as between the atoms. Most metals' empty p shells aren't projected on, so their neighbours' counts and shares take in part of that weight.", "The d shell of La is wide enough to take in part of the neighbours' states, so its weight in the filled states and at the Fermi level can be too high.", "The f shell of La is empty in the free atom, so its count is mixed in from other states, and its weight in the filled states and at the Fermi level depends much on the projection."], "values": {"filled_shells": {"La 5d": {"electrons_per_atom": 2.0, "centre_eV": -2.71, "lower_mark_eV": -7.1, "upper_mark_eV": -0.5}, "La 4f": {"electrons_per_atom": 0.2, "centre_eV": -1.9, "lower_mark_eV": -4.4, "upper_mark_eV": -0.3}, "Rh 4d": {"electrons_per_atom": 8.4, "centre_eV": -2.64, "lower_mark_eV": -4.5, "upper_mark_eV": -1.1}, "Pd 4d": {"electrons_per_atom": 9.3, "centre_eV": -3.02, "lower_mark_eV": -4.4, "upper_mark_eV": -1.0}, "Ge 4s": {"electrons_per_atom": 1.4, "centre_eV": -9.21, "lower_mark_eV": -9.9, "upper_mark_eV": -4.8}, "Ge 4p": {"electrons_per_atom": 2.7, "centre_eV": -3.53, "lower_mark_eV": -5.1, "upper_mark_eV": -0.8}}, "states_at_the_fermi_level_per_eV_per_atom": 0.45, "mean_states_per_eV_per_atom_in_ranges_from_the_fermi_level": {"−1.5 to 0 eV": 0.8, "−0.3 to 0 eV": 0.47, "0 to 0.3 eV": 0.51, "0 to 1.5 eV": 0.59}, "shares_at_the_fermi_level_percent": {"Rh 4d": 35, "Ge 4p": 22, "La 5d": 20, "Pd 4d": 9, "Ge 4s": 3, "La 4f": 3, "the rest": 8}, "states_at_the_fermi_level_per_eV_per_atom_of_its_element": {"La 5d": 0.45, "La 4f": 0.07, "Rh 4d": 0.39, "Pd 4d": 0.38, "Ge 4s": 0.051, "Ge 4p": 0.32}}, "structure": {"cell": {"a": 4.192, "c": 10.616}, "sites": [["La", "2g", 0, 0.5, 0.2593], ["Rh", "1a", 0, 0, 0], ["Rh", "1b", 0.5, 0.5, 0], ["Rh", "2g", 0, 0.5, 0.6489], ["Pd", "1c", 0.5, 0.5, 0.5], ["Ge", "1d", 0, 0, 0.5], ["Ge", "2g", 0, 0.5, 0.8784]], "relaxed_in": "r²SCAN", "starting_structure": "a calculated one from the Alexandria database"}, "ground_state": {"method": "r²SCAN", "program": "our DFT code", "energy_above_hull_meV_per_atom": 66, "magnetic_order": "none"}, "notes_on_the_results": {"notes": ["Within 1.5 eV of the Fermi level the density of states, per eV and atom and averaged over about 0.1 eV, is highest (1.43) at −1.40 eV. Within 1.5 eV of the Fermi level it is lowest (0.45) at the Fermi level."]}, "run_times": {"this_property": ["Our DFT code, r²SCAN single point with density of states (10 atoms, 324 k-points, 1,792-point k-mesh for the density of states): 38 s on 16 vCPUs (AMD EPYC)."]}}